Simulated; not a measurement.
{"material": "amorphous Si₇₀Ta₃₀ oxynitride with 19% N", "family": "silicate, aluminate and oxynitride glasses", "design": {"Al": 0, "Mg": 0, "Sr": 0, "La": 0, "Y": 0, "Sc": 0, "Ta": 30, "Ti": 0, "nitrogen": 19}, "nominal_atomic_percent": {"Si": 23.62, "Ta": 10.12, "O": 53.67, "N": 12.59}, "method": "A learned potential (a NEP fitted to r²SCAN) cooled 16 melts of about 401 atoms from 3927 K at 7 K/ps in LAMMPS. Anions were kept from pairing in the melts, and any percentage of N in the name is of the anions. The densities and neighbours are the potential's, at 300 K, over the 16 that stayed amorphous. The mean coordination counts the anions around a cation, which lie within 2.1 Å of Si and 2.6 Å of Ta, or 0.1 Å more for nitrogen. The neighbours are counted in the same way. The rest are means over small cells, which the potential quenched faster. r²SCAN in the DFT code relaxed the atoms without spin, in a cell whose volume the potential had set, and HSE06 was run on the result. A gap lies between a cell's highest filled and lowest empty levels at Γ, so tail and defect states count. The formation energy is from the elements' crystals and O₂ and N₂ molecules, with no correction. The quench is many orders of magnitude faster than any real melt's, and the glass has no hydrogen or pores, so a deposited film may be denser or lighter. This composition may crystallise, unmix or lose nitrogen when it is really melted.", "check_against_measurements": {"summary": "This method's density was compared with 56 measurements on bulk silicate, aluminate and oxynitride glasses, of which 23 were new after the potential's last refit. It was 4% low on average and 11% low at worst, in the only glass with Ta, and a change between two glasses was off by 3.7% (root mean square). Only one glass had Ti, and every one with nitrogen also had Mg, Sr, Sc, Y or La. The number density is the same quantity over the known mean mass, so it has the same errors. No deposited film was compared, and nor was any gap, formation energy or coordination number.", "properties": {"density": {"bar": "met", "least_change_taken_as_resolved": "8%"}, "number density": {"bar": "met", "least_change_taken_as_resolved": "8%"}}}, "density_g_per_cm3": {"mean": 3.941, "standard_error": 0.018}, "atoms_per_nm3": {"mean": 67.271, "standard_error": 0.3}, "mean_coordination": {"mean": 4.284, "standard_error": 0.008}, "formation_energy_ev_per_atom": {"mean": -2.478, "standard_error": 0.009}, "r2scan_gap_ev": {"mean": 3.03, "standard_error": 0.172}, "hse06_gap_ev": {"mean": 3.96, "standard_error": 0.172}, "each_glass_density_g_per_cm3": [4.021, 3.953, 3.862, 3.862, 4.016, 4.008, 3.868, 3.919, 3.891, 4.036, 4.003, 3.994, 3.829, 3.938, 4.009, 3.842], "neighbours": {"Si": {"O": {"number": 3.147, "distance_angstrom": 1.63}, "N": {"number": 0.856, "distance_angstrom": 1.726}}, "Ta": {"O": {"number": 3.487, "distance_angstrom": 1.961}, "N": {"number": 1.455, "distance_angstrom": 2.004}}}, "small_cells": {"asked": 6, "relaxed": 6, "with_hse06": 6, "whose_relaxation_ended_early": 0, "with_crystalline_order": 0}, "run_times": ["a learned potential's quench at 7 K/ps in LAMMPS, 4 melts to a run, 4 runs (397 to 403 atoms): 3,800 to 3,847 s each on 4 vCPUs (AMD EPYC).", "a learned potential's quench of 6 small cells in LAMMPS (80 atoms): 171 s on 4 vCPUs (AMD EPYC).", "r²SCAN relaxation, 6 runs (80 atoms): 41 to 79 s each on 16 vCPUs (AMD EPYC, Intel Xeon).", "r²SCAN single point, 6 runs (80 atoms): 5 to 16 s each on 16 vCPUs (AMD EPYC, Intel Xeon).", "HSE06 single point, 6 runs (80 atoms): 14 to 25 s each on 16 vCPUs (AMD EPYC, Intel Xeon)."]}